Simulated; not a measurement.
{"formula": "RbAg2ReCl8", "space_group": "P-1", "property": "magnetic ground state among collinear orders", "method": {"name": "r²SCAN+rVV10", "program": "dft", "known_error": "On oxides and halides that come out as metals without a U in our tests, it told rightly whether a magnet has a net moment or is an antiferromagnet in 25 of 44, and gave moments to 32 of 38 that have no magnetic order. Its competing phases and elements may have used any of our builds. Put on one zero, their energies agreed within 0.13 meV per atom in nine of ten, but about one magnetic run in fifty ended in another state."}, "notes": ["The moments are spins alone, and a site's is that within a sphere whose radius is about 0.4 of its atom's shortest bond. That holds only a third to three quarters of a 4d or 5d ion's spin.", "A label such as Cl1 counts that element's sites, in the structure's order.", "The values with spin–orbit coupling rest on a further run, with no atom moved and the spins started along c. All the others leave it out.", "The polarisation is averaged over about 0.1 eV.", "Without a U, r²SCAN+rVV10 can turn an insulating oxide or halide with moments into a metal.", "The magnetic orders were compared without spin–orbit coupling, which is strong on Re, and can change which is lowest.", "r²SCAN+rVV10 can give a metal moments that are too large, or that the real one lacks, and can choose the wrong order."], "caution": "Some of these results are doubtful; see the notes after them.", "values": {"magnetic_order": "ferromagnetic", "kind_of_order_is_decided_in_this_method": true, "net_moment_μB_per_formula_unit": 2.0, "magnetisation_T": 0.077, "site_moments_μB": {"Ag": -0.13, "Re": 1.62, "Cl1": 0.06, "Cl2": 0.06, "Cl4": -0.15}, "spin_polarisation_at_fermi_level_percent": 96, "whole_band_gap_of_the_insulating_spin_eV": 1.45, "with_spin_orbit": {"sizes_of_spin_moments_μB": {"Re": 1.57, "Cl": {"from": 0.01, "to": 0.15}}, "net_spin_moment_μB_per_formula_unit": 1.95}, "without_it_on_the_same_k_points": {"sizes_of_spin_moments_μB": {"Re": 1.62, "Cl": {"from": 0.01, "to": 0.15}}, "net_spin_moment_μB_per_formula_unit": 2.0}, "list_of_orders": [{"order": "parallel spins", "energy_meV_per_magnetic_atom": 0}, {"order": "spins opposed in none of the Re–Re pairs at 6.28 Å, none at 6.39 Å and half at 7.76 Å", "energy_meV_per_magnetic_atom": 18.6}, {"order": "spins opposed in all of the Re–Re pairs at 6.28 Å, none at 6.39 Å and all at 7.76 Å", "energy_meV_per_magnetic_atom": 25}, {"order": "spins opposed in all of the Re–Re pairs at 6.28 Å, none at 6.39 Å and none at 7.76 Å", "energy_meV_per_magnetic_atom": 28}]}, "structure": {"cell": {"a": 6.386, "b": 6.283, "c": 7.761, "alpha": 76.17, "beta": 87.24, "gamma": 86.97}, "sites": [["Rb", "1a", 0, 0, 0], ["Ag", "2i", 0.5093, 0.5054, 0.231], ["Re", "1g", 0, 0.5, 0.5], ["Cl", "2i", 0.0134, 0.5471, 0.7897], ["Cl", "2i", 0.1785, 0.8231, 0.3959], ["Cl", "2i", 0.3214, 0.294, 0.5394], ["Cl", "2i", 0.4875, 0.2141, 0.0635]], "relaxed_in": "r²SCAN+rVV10", "starting_structure": "a calculated one from the Alexandria database"}, "ground_state": {"method": "r²SCAN+rVV10", "program": "dft", "energy_above_hull_meV_per_atom": 53}, "notes_on_the_results": {"notes": ["By their coarse meshes of k-points, the list's energies can be several meV off.", "The crystal's relaxation moved far from the starting structure.", "This is the lowest state found from 19 collinear starts. The list's distances and energies, per Re, are from rougher runs with fewer k-points, on the structure relaxed from parallel spins. With the full k-points, and relaxed only where that promised a gain, the best other state of short period (spins opposed in all of the pairs at 6.28 Å, none at 6.39 Å and all at 7.76 Å) lies 21 meV per Re higher. An order that turns over less often, as with two layers up and two down, or unevenly, as with one spin in four, lies closer to parallel spins, at 0 meV per Re in the rougher runs, but isn't counted as the best other state. The list leaves out further states, from +39 up.", "The ground state's Fermi level lies about 0.4 eV below a gap of about 0.9 eV, with 1 hole between them for every 12 atoms. It is a half-metal, with its gap in the minority spin."]}}